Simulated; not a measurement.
{"formula": "FeV3Sb2(PO4)6", "space_group": "P1", "property": "orbital make-up of the electronic states", "method": {"name": "r²SCAN+U (U = 2.5 eV on Fe and 1 eV on V), with Löwdin's projections of the states", "program": "our DFT code", "known_error": "In our tests on eleven compounds of Cr to Ni, VASP's U, which acts on other orbitals than our DFT code's, gave the d states 1 to 9 points more of the valence edge, in one made the lowest empty state another band's, and moved the d states' centre up by up to 0.4 eV and the anion's p down by up to 0.6 in the five where those were compared, while another choice of orbitals often changes a share by 10 to 60% of itself."}, "notes": ["Our DFT code projects the states on free atoms' orbitals, made orthogonal by Löwdin's method, and our own script averages over energy, so counts and shares are approximate.", "A shell's centre is the mean energy of the middle 80% of its filled states, over all its element's atoms, and its marks are the means around their 10% and 90% points. Its count includes its share of the bonds, so a formally empty shell has one too.", "What a shell has below the lowest energy that is counted, as in the 2s bands of N, O and F, is left out, so its count can be short.", "Energies are from the valence-band top, and states are counted down to −12 eV, or −17 for Sb 5s. A shell may have gaps between its marks, so its centre is a mean and needn't be a level. Weight in a distant band can pull a mark far out, and the centre too.", "The U lowers the filled states of the shell that it acts on and raises the empty ones, so these figures depend on its size.", "The shares of the highest filled and the lowest empty state are means over any states that are degenerate with them. Those within 0.3 eV can differ, since a flatter band nearby can outweigh that state.", "The rest of the states lies in shells that aren't named, such as most elements' outer s, or in no orbital, as between the atoms. Most metals' empty p shells aren't projected on, so their neighbours' counts and shares take in part of that weight.", "These states are calculated without spin–orbit coupling, which would split Sb 5p.", "The remaining notes are on the crystal's structure and ground state.", "In our tests on oxides, the gap in r²SCAN with a U missed measured ones by 0.5 eV on average, and was about as often too wide as too narrow.", "r²SCAN+U can choose the wrong magnetic order, or give one to a crystal that really has none.", "With a U, an order of the d orbitals can distort a crystal far more than it really does."], "caution": "The crystal's structure or ground state is in some doubt; see the notes after the results.", "values": {"filled_shells": {"Fe 3d": {"electrons_per_atom": 5.6, "centre_eV": -7.3, "lower_mark_eV": -9.5, "upper_mark_eV": -3.5}, "V 3d": {"electrons_per_atom": 3.0, "centre_eV": -2.36, "lower_mark_eV": -7.2, "upper_mark_eV": -0.1}, "Sb 5s": {"electrons_per_atom": 1.8, "centre_eV": -7.66, "lower_mark_eV": -11.9, "upper_mark_eV": -2.1}, "Sb 5p": {"electrons_per_atom": 1.3, "centre_eV": -5.82, "lower_mark_eV": -9.1, "upper_mark_eV": -2.7}, "P 3p": {"electrons_per_atom": 1.0, "centre_eV": -6.68, "lower_mark_eV": -8.5, "upper_mark_eV": -3.9}, "O 2p": {"electrons_per_atom": 5.0, "centre_eV": -4.6, "lower_mark_eV": -8.3, "upper_mark_eV": -2.1}}, "shares_within_0.3_eV_of_the_valence_band_top_percent": {"V 3d": 73, "O 2p": 22, "P 3p": 1, "Sb 5p": 1, "Fe 3d": 1, "the rest": 2}, "shares_within_0.3_eV_of_the_conduction_band_bottom_percent": {"Fe 3d": 86, "O 2p": 9, "V 3d": 2, "P 3p": 1, "Sb 5p": 1, "the rest": 2}, "shares_of_the_highest_filled_state_percent": {"V 3d": 70, "O 2p": 26, "P 3p": 1, "Sb 5p": 1, "the rest": 2}, "shares_of_the_lowest_empty_state_percent": {"Fe 3d": 88, "O 2p": 6, "V 3d": 2, "Sb 5p": 1, "the rest": 2}, "other_spins_edge_below_the_valence_band_top_eV": 0.18, "other_spins_edge_above_the_conduction_band_bottom_eV": 0.36, "top_and_bottom_have_opposite_spins": false}, "structure": {"cell": {"a": 8.574, "b": 8.591, "c": 8.87, "alpha": 61.44, "beta": 89.93, "gamma": 60.08}, "sites": [["Fe", "1a", 0, 0, 0], ["V", "1a", 0.2992, 0.3997, 0.9023], ["V", "1a", 0.5074, 0.9882, 0.5132], ["V", "1a", 0.8011, 0.3997, 0.4021], ["Sb", "1a", 0.1349, 0.7271, 0.4128], ["Sb", "1a", 0.6375, 0.7244, 0.9197], ["P", "1a", 0.1182, 0.4772, 0.219], ["P", "1a", 0.1966, 0.8985, 0.7177], ["P", "1a", 0.4049, 0.8992, 0.2168], ["P", "1a", 0.616, 0.1887, 0.7178], ["P", "1a", 0.6955, 0.1875, 0.219], ["P", "1a", 0.9058, 0.4771, 0.7206], ["O", "1a", 0.0431, 0.104, 0.5484], ["O", "1a", 0.0721, 0.4961, 0.7283], ["O", "1a", 0.0946, 0.6766, 0.2143], ["O", "1a", 0.1463, 0.501, 0.0427], ["O", "1a", 0.1762, 0.8887, 0.8925], ["O", "1a", 0.2262, 0.7054, 0.7252], ["O", "1a", 0.2262, 0.8844, 0.2164], ["O", "1a", 0.2836, 0.283, 0.3867], ["O", "1a", 0.3536, 0.1029, 0.0453], ["O", "1a", 0.3912, 0.8814, 0.7138], ["O", "1a", 0.432, 0.3454, 0.7277], ["O", "1a", 0.4438, 0.8878, 0.3906], ["O", "1a", 0.5409, 0.3073, 0.0478], ["O", "1a", 0.5664, 0.7046, 0.2233], ["O", "1a", 0.5918, 0.0181, 0.7133], ["O", "1a", 0.6513, 0.3073, 0.5459], ["O", "1a", 0.6737, 0.0468, 0.3934], ["O", "1a", 0.7263, 0.344, 0.2263], ["O", "1a", 0.7322, 0.6738, 0.7192], ["O", "1a", 0.7809, 0.0454, 0.8902], ["O", "1a", 0.8507, 0.4979, 0.5471], ["O", "1a", 0.8882, 0.0149, 0.2139], ["O", "1a", 0.9305, 0.4995, 0.2281], ["O", "1a", 0.9354, 0.2824, 0.8918]], "relaxed_in": "r²SCAN+U (U = 2.5 eV on Fe and 1 eV on V)", "starting_structure": "a calculated one from the Materials Project"}, "ground_state": {"method": "r²SCAN+U", "program": "our DFT code", "energy_above_hull_meV_per_atom": 50, "magnetic_order": "ferrimagnetic", "kind_of_order_is_decided_in_this_method": false}, "notes_on_the_results": {"notes": ["The remaining notes are on the crystal's structure and ground state.", "The crystal's relaxation began in space group R3 with 36 atoms in the primitive cell, and didn't keep that symmetry.", "The magnetic order is undecided, since the lowest states are too close to rank with confidence.", "The electrons with a U may settle in several states, and this is the lowest that a search found in this cell."]}, "run_times": {"this_property": ["Our DFT code, r²SCAN+U single point with density of states (36 atoms, 4×4×4 k-mesh, 576-point k-mesh for the density of states, spin-polarised): 12 min on 16 vCPUs (AMD EPYC)."]}}